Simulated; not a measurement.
{"formula": "La2I3Cl3", "space_group": "P-6", "property": "Bader charges", "method": {"name": "r²SCAN+rVV10, with Bader's analysis of the density", "program": "our DFT code", "known_error": "In our tests on over 100 crystals, our DFT code's and VASP's mean charges of an element differed by 0.01 e in the median, and by about 0.3 e at most, in perchlorates, where our DFT code's match a calculation with all the electrons."}, "notes": ["Sites are numbered by element in the order of the structure's list, and are given only where an element's atoms differ by 0.05 e or more.", "A Bader charge is not an oxidation state: in a salt it's usually smaller, and in an alloy it also counts how the atoms share the space.", "Our own script averages the atoms' charges, and gives any maximum of the density on a bond between two like atoms of a non-metal or metalloid to those atoms.", "The values leave out spin–orbit coupling.", "The remaining notes are on the crystal's structure and ground state.", "The gap of a halide in r²SCAN+rVV10 is typically 25 to 35% too narrow, by our tests.", "With spin–orbit coupling a gap in r²SCAN+rVV10 is usually too narrow, so it needn't be nearer the real one than the gap without."], "values": {"mean_charges_e": {"La": 2.0, "I": -0.58, "Cl": -0.75}, "charges_of_unlike_sites_e": {"La1": 2.06, "La2": 1.95}, "mean_basin_volumes_Å3": {"La": 21.0, "I": 42.4, "Cl": 26.7}}, "structure": {"cell": {"a": 8.081, "c": 4.488}, "sites": [["La", "1a", 0, 0, 0], ["La", "1d", "1/3", "2/3", 0.5], ["I", "3j", 0.0024, 0.4169, 0], ["Cl", "3k", 0.0114, 0.7662, 0.5]], "relaxed_in": "r²SCAN+rVV10", "starting_structure": "a calculated one from the Open Quantum Materials Database"}, "ground_state": {"method": "r²SCAN+rVV10", "program": "our DFT code", "energy_above_hull_meV_per_atom": 22, "magnetic_order": "none"}, "run_times": {"this_property": ["Our DFT code, r²SCAN+rVV10 single point with Bader charges (8 atoms, 225 k-points): 33 s on 4 vCPUs (Intel Xeon)."]}}